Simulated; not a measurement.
{"material": "amorphous SiO₂/largely crystalline HfO₂ with an oxide layer of 50% Pr and 50% Zr", "family": "dipole layers between amorphous silica and largely crystalline hafnia", "design": {"dopant": "Zr", "codopant": "Pr", "share": 50}, "added_cations_1e14_per_cm2": {"Pr": 3.63, "Zr": 3.63}, "method": "Learned potentials made this structure. NEP89 quenched the two films, and PET-MAD relaxed them, and then, with every mass set to 25 u, melted the middle of the stack at 5000 K, held it at 3200 K for 4.5 ps, cooled it to 1400 K in 9 ps and then to 100 K, and relaxed it. r²SCAN in our DFT code at 500 eV (PAW, Γ point, dipole correction) then relaxed it for up to 12 steps, towards 0.12 eV/Å. Atoms tagged 0 stayed where the potentials put them, and those tagged 2 moved as one body. The undoped stacks' and crystalline oxides' values were calculated beforehand in our DFT code, with the same PAW files. A threshold shift is the vacuum step of a blank, which is the same stack with a layer of HfO₂, less this stack's. The learned potential is poor for open 4f shells, so it melted La in place of Pr, and only the DFT relaxation tells the two apart. There Pr is trivalent, with its 4f electrons held in the core, so their levels are left out of the gap.", "check_against_measurements": "This method missed its check: for six elements, differences between mean shifts were 0.32 V off, where 0.25 was allowed and predicting no change gives 0.44. That supports a large change's direction, and not its size. The other quantities are unchecked. No measured shift was compared for Pr. No measured shift was compared for Zr.", "limits": "There is no silicon channel, gate metal or fixed charge, and the layer was put at the interface by hand. The potentials have no explicit long-range electrostatics. PET-MAD's energies favour large dipoles more than r²SCAN's do, so it probably exaggerates differences between layers. The slab's free faces can set its gap. The melt's height is fixed by an assumed volume for each oxide, which the added thickness mostly repeats.", "note": "This is one small glass. Its step scatters from glass to glass by 0.6 to 1.2 V, depending on the layer, so only the mean of many is a prediction. A state's shares are as our DFT code divides it among the atoms, and another division would give other shares.", "caution": "Some of these results are doubtful; see the notes after them.", "zero_of_the_shifts": "The blank only adds HfO₂ to HfO₂, which should shift nothing, yet its vacuum step lies 0.26 ± 0.05 V from that of the stack with no layer, for an unknown cause. So the zero of these shifts is unsure by about that much, and those from the blank were mostly more negative than the measured ones.", "threshold_shift_of_all_cells_V": {"mean": -0.477, "standard_error": 0.066, "cells": 127, "mean_from_the_stack_with_no_layer": -0.214}, "r2SCAN": {"vacuum_step_hafnia_less_silica_eV": -0.177, "slab_gap_eV": 3.477, "highest_filled_state_shares": {"O": 0.96, "Si": 0.0, "Hf": 0.04, "Pr": 0.0, "Zr": 0.0}, "lowest_empty_state_shares": {"O": 0.36, "Si": 0.01, "Hf": 0.1, "Pr": 0.02, "Zr": 0.5}, "threshold_shift_V": -0.83, "largest_force_left_eV_per_angstrom": 0.094, "dopants": {"Pr": {"effective_coordination_number": 4.91, "oxygen_bond_angstrom": 2.379, "share_of_its_oxygens_on_Si": 0.45, "share_of_its_oxygens_on_Hf": 0.6}, "Zr": {"effective_coordination_number": 5.54, "oxygen_bond_angstrom": 2.096, "share_of_its_oxygens_on_Si": 0.38, "share_of_its_oxygens_on_Hf": 0.71}}, "Si_O_Si_bridges": 42, "oxygens_on_one_Si": 12, "O_O_bonds": 0}, "structure_from_the_learned_potentials": {"cell_angstrom": [10.5, 10.5, 29.0], "elements": "O Si O Si O O O O O O Si O Si O O O O Si O Si O O O Si O O Si O O O O Si Si Si O O Si O Si O O O O O O O Si Si Si O Si O Si Si O Si O O O O Si O Si Si O O O O O O Si O O Hf O O Hf Hf Hf Hf O Hf O O Hf O Hf Hf Hf Hf O Hf O O O Hf O O Hf Hf O O O O O O O O O O O Hf Hf O O O O O Hf O Hf Hf O Hf Hf O O O Hf O O O O O O O Hf O O O O O O O O O O O O O O Pr O O Zr Zr Zr Pr Pr O O Zr O O O Pr", "tags": "0111001110100100101001000110011000001110001100011101000001111011111110112112122221121222211112211221122221221212112122212112111222211211111212111111111111111111111111", "positions_angstrom": [[3.092, 1.121, 7.419], [2.049, 10.025, 11.06], [2.266, 6.205, 12.8], [6.511, 5.269, 10.554], [2.183, 6.984, 5.628], [3.866, 6.94, 7.669], [1.663, 2.313, 9.291], [1.06, 8.831, 11.421], [5.145, 10.148, 13.65], [9.058, 6.115, 8.337], [3.963, 9.091, 13.269], [5.565, 9.463, 7.261], [1.804, 0.98, 8.385], [10.291, 6.874, 10.44], [3.583, 2.873, 5.605], [0.832, 9.074, 6.266], [9.965, 0.279, 13.449], [8.568, 6.41, 6.827], [2.158, 10.28, 9.46], [7.041, 9.083, 7.822], [3.903, 4.361, 7.902], [10.205, 7.351, 13.122], [1.005, 6.893, 7.94], [4.42, 4.039, 6.388], [9.868, 6.897, 5.937], [5.467, 5.838, 9.423], [8.627, 9.918, 13.09], [9.535, 0.22, 5.258], [8.294, 2.97, 7.888], [9.712, 2.74, 10.161], [6.97, 6.31, 11.675], [8.001, 0.454, 5.791], [0.483, 0.132, 5.993], [3.167, 1.306, 5.814], [6.786, 10.088, 5.053], [8.024, 4.979, 6.204], [2.506, 5.104, 11.603], [3.592, 4.191, 12.491], [6.125, 0.927, 13.848], [7.524, 7.674, 7.069], [7.779, 2.079, 5.612], [0.487, 0.898, 7.44], [6.952, 9.062, 9.412], [9.562, 3.181, 15.702], [7.997, 10.326, 7.32], [5.934, 3.531, 6.595], [3.774, 6.914, 6.024], [8.229, 2.993, 9.504], [0.672, 3.399, 9.951], [3.522, 9.648, 11.724], [7.532, 3.424, 6.536], [0.037, 6.353, 15.775], [3.947, 5.738, 8.775], [5.308, 9.598, 5.664], [4.627, 8.132, 5.312], [0.841, 7.464, 6.416], [4.285, 0.281, 5.246], [7.25, 1.805, 9.985], [7.77, 4.485, 9.902], [1.455, 0.87, 11.734], [0.756, 1.258, 13.133], [4.343, 5.45, 5.56], [0.002, 6.168, 8.987], [5.168, 3.726, 12.677], [0.554, 4.663, 8.972], [2.695, 6.695, 15.649], [1.323, 4.066, 11.281], [3.008, 5.714, 10.147], [7.37, 0.485, 12.763], [1.712, 0.873, 5.182], [10.21, 7.963, 11.636], [8.916, 9.03, 11.729], [3.67, 3.112, 21.94], [3.397, 6.695, 19.785], [3.995, 0.996, 16.228], [8.87, 8.358, 23.895], [8.095, 6.567, 19.639], [10.167, 3.107, 23.523], [2.256, 8.36, 22.422], [4.919, 3.108, 23.524], [6.391, 10.108, 22.132], [5.53, 1.826, 17.2], [6.672, 1.24, 15.303], [8.92, 6.607, 21.937], [3.387, 10.053, 19.544], [8.87, 1.36, 23.894], [10.167, 6.607, 23.522], [10.168, 10.107, 23.524], [7.504, 1.358, 22.419], [6.276, 5.168, 17.01], [5.284, 3.608, 16.383], [4.06, 2.991, 19.884], [0.673, 9.096, 15.966], [8.919, 10.106, 21.937], [3.621, 8.361, 23.898], [9.473, 4.939, 16.748], [7.822, 5.563, 15.682], [3.621, 4.864, 23.899], [2.255, 4.861, 22.423], [2.379, 10.434, 16.12], [4.717, 0.98, 19.02], [0.811, 4.858, 23.945], [3.621, 1.361, 23.897], [8.871, 4.859, 23.895], [1.142, 6.61, 22.134], [2.724, 9.138, 14.308], [8.921, 3.108, 21.936], [6.064, 8.357, 23.943], [1.764, 0.068, 18.356], [6.392, 3.107, 22.134], [0.918, 1.46, 16.616], [4.918, 10.107, 23.524], [1.241, 2.117, 18.544], [7.686, 8.442, 20.232], [6.063, 1.357, 23.945], [9.932, 2.552, 19.108], [1.142, 3.108, 22.136], [1.142, 10.11, 22.135], [7.505, 4.858, 22.419], [9.607, 6.431, 18.435], [2.254, 1.359, 22.423], [2.67, 5.073, 17.146], [1.917, 6.442, 18.412], [7.504, 8.358, 22.42], [7.529, 10.143, 19.12], [4.679, 8.332, 19.465], [7.453, 1.251, 20.336], [3.67, 10.109, 21.939], [4.918, 6.607, 23.523], [6.391, 6.607, 22.132], [3.67, 6.611, 21.939], [7.605, 4.799, 20.368], [3.386, 9.046, 17.371], [0.813, 8.358, 23.947], [7.518, 1.556, 17.836], [5.79, 3.31, 18.975], [7.995, 2.981, 19.474], [5.611, 4.802, 13.796], [9.211, 9.918, 18.172], [0.813, 1.357, 23.947], [3.022, 4.77, 20.312], [6.063, 4.857, 23.945], [6.372, 9.655, 17.531], [2.465, 1.527, 20.243], [0.312, 2.775, 13.341], [4.379, 5.899, 18.058], [2.21, 8.374, 20.233], [5.427, 6.73, 15.757], [5.384, 2.162, 13.066], [5.765, 3.954, 11.229], [0.885, 4.071, 17.216], [7.203, 6.877, 13.88], [8.166, 9.12, 14.389], [7.941, 4.325, 17.895], [1.041, 7.576, 14.69], [5.18, 8.082, 17.429], [3.834, 5.851, 14.214], [0.548, 8.316, 18.257], [8.94, 0.748, 16.201], [3.008, 3.192, 18.169], [2.704, 4.237, 15.202], [1.054, 3.008, 15.227], [4.626, 7.614, 13.269], [6.742, 6.833, 18.223], [1.808, 1.126, 14.372], [6.104, 0.147, 10.593]]}, "structure_after_r2SCAN": {"cell_angstrom": [10.5, 10.5, 29.0], "elements": "O Si O Si O O O O O O Si O Si O O O O Si O Si O O O Si O O Si O O O O Si Si Si O O Si O Si O O O O O O O Si Si Si O Si O Si Si O Si O O O O Si O Si Si O O O O O O Si O O Hf O O Hf Hf Hf Hf O Hf O O Hf O Hf Hf Hf Hf O Hf O O O Hf O O Hf Hf O O O O O O O O O O O Hf Hf O O O O O Hf O Hf Hf O Hf Hf O O O Hf O O O O O O O Hf O O O O O O O O O O O O O O Pr O O Zr Zr Zr Pr Pr O O Zr O O O Pr", "tags": "0111001110100100101001000110011000001110001100011101000001111011111110112112122221121222211112211221122221221212112122212112111222211211111212111111111111111111111111", "positions_angstrom": [[3.092, 1.121, 7.419], [1.975, 9.829, 10.921], [2.203, 6.113, 12.758], [6.494, 5.208, 10.496], [2.183, 6.984, 5.628], [3.866, 6.94, 7.669], [1.694, 2.276, 9.326], [0.986, 8.641, 11.284], [5.031, 9.968, 13.407], [9.058, 6.115, 8.337], [3.882, 8.853, 13.088], [5.565, 9.463, 7.261], [1.804, 0.98, 8.385], [10.296, 6.652, 10.422], [3.583, 2.873, 5.605], [0.832, 9.074, 6.266], [9.81, 0.138, 13.307], [8.568, 6.41, 6.827], [2.124, 10.183, 9.343], [7.041, 9.083, 7.822], [3.903, 4.361, 7.902], [10.073, 7.175, 13.024], [1.005, 6.893, 7.94], [4.42, 4.039, 6.388], [9.868, 6.897, 5.937], [5.471, 5.85, 9.385], [8.509, 9.746, 12.907], [9.535, 0.22, 5.258], [8.294, 2.97, 7.888], [9.692, 2.653, 10.109], [6.957, 6.217, 11.627], [8.001, 0.454, 5.791], [0.483, 0.132, 5.993], [3.167, 1.306, 5.814], [6.786, 10.088, 5.053], [8.024, 4.979, 6.204], [2.448, 5.05, 11.538], [3.535, 4.091, 12.361], [5.997, 0.745, 13.636], [7.524, 7.674, 7.069], [7.779, 2.079, 5.612], [0.487, 0.898, 7.44], [6.926, 9.059, 9.403], [9.406, 2.894, 15.495], [7.997, 10.326, 7.32], [5.934, 3.531, 6.595], [3.774, 6.914, 6.024], [8.194, 2.927, 9.496], [0.628, 3.35, 9.896], [3.448, 9.413, 11.54], [7.532, 3.424, 6.536], [0.028, 5.904, 15.529], [3.947, 5.738, 8.775], [5.308, 9.598, 5.664], [4.627, 8.132, 5.312], [0.841, 7.464, 6.416], [4.285, 0.281, 5.246], [7.18, 1.766, 9.922], [7.777, 4.433, 9.894], [1.359, 0.665, 11.58], [0.636, 1.059, 12.957], [4.343, 5.45, 5.56], [0.019, 6.074, 8.934], [5.107, 3.573, 12.503], [0.539, 4.558, 8.836], [2.679, 6.446, 15.543], [1.233, 4.066, 11.212], [2.977, 5.696, 10.11], [7.247, 0.299, 12.554], [1.712, 0.873, 5.182], [10.13, 7.79, 11.548], [8.864, 8.867, 11.572], [3.364, 2.764, 21.684], [3.142, 6.358, 19.553], [3.835, 0.674, 16.001], [8.564, 8.011, 23.638], [7.907, 6.242, 19.44], [9.861, 2.76, 23.267], [1.95, 8.012, 22.166], [4.613, 2.76, 23.268], [6.084, 9.76, 21.876], [5.306, 1.559, 16.998], [6.517, 1.045, 15.093], [8.613, 6.259, 21.681], [3.161, 9.72, 19.312], [8.564, 1.013, 23.638], [9.861, 6.259, 23.266], [9.862, 9.759, 23.267], [7.198, 1.01, 22.163], [6.154, 4.852, 16.811], [5.079, 3.348, 16.167], [3.838, 2.635, 19.662], [0.573, 8.728, 15.765], [8.613, 9.759, 21.681], [3.315, 8.013, 23.642], [9.34, 4.637, 16.582], [7.735, 5.329, 15.543], [3.314, 4.517, 23.643], [1.948, 4.513, 22.167], [2.199, 10.143, 15.923], [4.485, 0.65, 18.81], [0.505, 4.51, 23.689], [3.314, 1.013, 23.641], [8.564, 4.512, 23.639], [0.836, 6.262, 21.878], [2.636, 8.883, 14.11], [8.614, 2.76, 21.68], [5.758, 8.009, 23.687], [1.546, -0.242, 18.111], [6.086, 2.76, 21.878], [0.704, 1.146, 16.384], [4.612, 9.759, 23.268], [1.021, 1.8, 18.318], [7.439, 8.109, 19.993], [5.757, 1.01, 23.689], [9.696, 2.185, 18.862], [0.835, 2.76, 21.879], [0.836, 9.762, 21.878], [7.199, 4.51, 22.163], [9.41, 6.142, 18.216], [1.948, 1.011, 22.167], [2.51, 4.726, 16.972], [1.71, 6.133, 18.157], [7.198, 8.011, 22.164], [7.339, 9.808, 18.874], [4.438, 7.984, 19.286], [7.196, 0.906, 20.095], [3.364, 9.761, 21.683], [4.612, 6.259, 23.267], [6.084, 6.26, 21.876], [3.364, 6.263, 21.683], [7.357, 4.472, 20.119], [3.202, 8.769, 17.208], [0.506, 8.01, 23.691], [7.277, 1.214, 17.623], [5.579, 2.972, 18.751], [7.765, 2.638, 19.269], [5.593, 4.565, 13.668], [9.017, 9.592, 17.917], [0.506, 1.009, 23.691], [2.746, 4.412, 20.024], [5.757, 4.509, 23.689], [6.164, 9.28, 17.33], [2.212, 1.198, 20.004], [0.237, 2.59, 13.128], [4.197, 5.573, 17.87], [1.939, 8.049, 19.977], [5.326, 6.441, 15.56], [5.279, 1.967, 12.786], [5.673, 3.886, 11.058], [0.724, 3.711, 17.08], [7.13, 6.723, 13.815], [8.019, 8.974, 14.215], [7.779, 3.958, 17.666], [1.001, 7.216, 14.51], [4.955, 7.736, 17.265], [3.827, 5.638, 14.14], [0.361, 8.04, 18.035], [8.769, 0.498, 16.005], [2.859, 2.806, 17.911], [2.537, 4.004, 15.019], [0.9, 2.753, 15.042], [4.596, 7.403, 13.131], [6.541, 6.487, 18.037], [1.673, 0.883, 14.19], [5.906, 0.137, 10.492]]}, "notes_on_the_results": {"known_limit": "Where our DFT code holds a lanthanide's 4f shell in the core, it uses pslibrary's PAW files with an added f projector. That projector was set by agreement with VASP, so a repeat in VASP isn't wholly independent. "}, "run_times": ["melt and quench of 2 cells with the learned potential PET-MAD, 64 runs (166 atoms): 2,256 to 5,454 s each on 4 vCPUs (AMD EPYC, Intel Xeon).", "r²SCAN relaxation in our DFT code, 128 runs (166 atoms): 138 to 1,035 s each on 16 vCPUs (AMD EPYC, Intel Xeon).", "HSE06 single point in our DFT code, 4 runs (166 atoms): 427 to 1,024 s each on 16 vCPUs (AMD EPYC, Intel Xeon)."]}